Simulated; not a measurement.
{"formula": "Pb5GeBr12", "space_group": "C2/m", "property": "orbital make-up of the electronic states", "method": {"name": "r²SCAN+rVV10, with Löwdin's projections of the states", "program": "our DFT code", "known_error": "In our tests on 61 crystals, our DFT code and VASP agreed within 0.05 eV on a centre and 1 point on a share nine times in ten, but another choice of orbitals often changes a share by 10 to 60% of itself, and typically moves a centre by 0.1 eV, or by 0.3 for an early metal's d and 0.7 for a metal's p."}, "notes": ["Our DFT code projects the states on free atoms' orbitals, made orthogonal by Löwdin's method, and our own script averages over energy, so counts and shares are approximate.", "A shell's centre is the mean energy of the middle 80% of its filled states, over all its element's atoms, and its marks are the means around their 10% and 90% points. Its count includes its share of the bonds, so a formally empty shell has one too.", "Energies are from the valence-band top, and states are counted down to −17 eV. A shell may have gaps between its marks, so its centre is a mean and needn't be a level. Weight in a distant band can pull a mark far out, and the centre too.", "The shares of the highest filled and the lowest empty state are means over any states that are degenerate with them. Those within 0.3 eV can differ, since a flatter band nearby can outweigh that state.", "The rest of the states lies in shells that aren't named, such as most elements' outer s, or in no orbital, as between the atoms.", "These states are calculated without spin–orbit coupling, which would split Br 4p and Pb 6p.", "The remaining notes are on the crystal's structure and ground state.", "Without spin–orbit coupling, the gap in r²SCAN+rVV10 of a halide of Tl or Pb is typically about 10% too narrow.", "With spin–orbit coupling a gap in r²SCAN+rVV10 is usually too narrow, so it needn't be nearer the real one than the gap without."], "values": {"filled_shells": {"Pb 6s": {"electrons_per_atom": 2.0, "centre_eV": -6.65, "lower_mark_eV": -7.8, "upper_mark_eV": -0.7}, "Pb 6p": {"electrons_per_atom": 1.4, "centre_eV": null, "lower_mark_eV": null, "upper_mark_eV": -1.9}, "Ge 4s": {"electrons_per_atom": 2.0, "centre_eV": -5.89, "lower_mark_eV": -8.3, "upper_mark_eV": -0.1}, "Ge 4p": {"electrons_per_atom": 1.6, "centre_eV": null, "lower_mark_eV": null, "upper_mark_eV": -2.1}, "Br 4p": {"electrons_per_atom": 5.4, "centre_eV": -1.94, "lower_mark_eV": -3.6, "upper_mark_eV": -0.7}}, "shares_within_0.3_eV_of_the_valence_band_top_percent": {"Br 4p": 75, "Ge 4s": 22, "Pb 6s": 1, "Pb 6p": 1, "the rest": 1}, "shares_within_0.3_eV_of_the_conduction_band_bottom_percent": {"Pb 6p": 61, "Ge 4p": 21, "Br 4p": 4, "the rest": 13}, "shares_of_the_highest_filled_state_percent": {"Br 4p": 76, "Ge 4s": 20, "Pb 6s": 2, "the rest": 1}, "shares_of_the_lowest_empty_state_percent": {"Pb 6p": 64, "Ge 4p": 20, "Br 4p": 1, "the rest": 15}}, "structure": {"cell": {"a": 7.506, "b": 12.998, "c": 12.816, "beta": 101.27}, "sites": [["Pb", "2a", 0, 0, 0], ["Pb", "4g", 0, 0.3326, 0], ["Pb", "4h", 0, 0.1667, 0.5], ["Ge", "2d", 0, 0.5, 0.5], ["Br", "4i", 0.2311, 0, 0.6279], ["Br", "4i", 0.3791, 0, 0.1339], ["Br", "8j", 0.1985, 0.3442, 0.628], ["Br", "8j", 0.1214, 0.1661, 0.8625]], "relaxed_in": "r²SCAN+rVV10", "starting_structure": "a calculated one from the Alexandria database"}, "ground_state": {"method": "r²SCAN+rVV10", "program": "our DFT code", "energy_above_hull_meV_per_atom": 41, "magnetic_order": "none"}, "notes_on_the_results": {"notes": ["Part of Pb 6p lies far down, among the s bands, which pull its lower mark down to −14.3 eV, and can pull its centre too, which comes out at −3.95 eV, so neither is given as a value.", "Part of Ge 4p lies far down, among the s bands, which pull its lower mark down to −13.1 eV, and can pull its centre too, which comes out at −3.88 eV, so neither is given as a value."]}, "run_times": {"this_property": ["Our DFT code, r²SCAN+rVV10 single point with density of states (18 atoms, 48 k-points, 405-point k-mesh for the density of states): 34 s on 16 vCPUs (AMD EPYC)."]}}